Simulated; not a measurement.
{"property": "formation energy and charge levels of a defect in a 2D semiconductor or insulator", "host": "monolayer GaS (GaSe type)", "formula": "GaS", "defect": "Bi on a site of S", "symbol": "Bi_S", "series": ["Atoms on a site of S, in monolayer GaS, with what is put in changing", "Monolayers with Bi on the site of an anion, with the host changing"], "method": "Plane-wave PAW DFT in our DFT code, on a free-standing monolayer that repeats only in its plane, with no symmetry and no vibrations. r²SCAN+rVV10 made 67 rough relaxations in a cell of 48 sites at one k-point, from different sites, remade bonds, random moves and net spins, and from the lowest neutral shapes among 120 relaxations in a learned potential. The search had no starts from the learned potential PET-MAD. In 3,051 other cases its starts gave a neutral form over 0.1 eV (4% of a typical gap) below the other first starts' in 1.0%, and such a form of another defect in 2.4%. That test covered only neutral states. r²SCAN+rVV10 relaxed the lowest few at each charge in the main cell of 144 sites at Γ, and HSE06, which has no dispersion here, relaxed the lowest few of those, and each charge's shape at the next. r²SCAN+rVV10 also tried HSE06's lowest. rev-vdW-DF2 relaxed only r²SCAN+rVV10's lowest, or failing that HSE06's. Each of these three functionals has its own lattice, which is held. Forces were brought under 0.025 eV/Å. The charges from −2 to +2 were tried. The screened hybrid is a single point on HSE06's structure. It is r²SCAN with a share of exact exchange that follows the sheet's calculated screening, from 15% at short range to 100% at long range. Spin–orbit coupling is only in the values that name it, which are single points with any moment along the normal. Each listed charge's lowest state in the main cell was tested by our DFT code's search for lower electronic states. A charged cell is corrected to a lone defect by our own form of the dielectric-slab correction (after Komsa and others, Phys. Rev. X 4, 031044), with r²SCAN+rVV10's static polarisabilities and the far atoms' potentials. The large cell has 256 sites.", "lab_check_and_known_error": "This kind missed its lab check for levels, sites and ionisation energies, and passed it for the type of doping. The levels were measured by tunnelling in Mo and W dichalcogenides on substrates, while these sheets are free, and are themselves uncertain by 0.1 to 0.35 eV. With spin–orbit shifts added, HSE06's one-electron levels missed 21 measured depths by 0.30 eV on average (14% of the gap, against a mark of 10%), mostly by being shallower, and ordered 87% of clearly different pairs rightly. Its charge transition levels missed 12 by 0.29 eV (15%), the screened hybrid's by 0.27 (14%), and both ordered only 55% rightly. HSE06 had the measured type of doping in 24 of 26 cases, and the site, shape or spin in 10 of 14, some of them measured on thicker crystals, and two hosts' ionisation energies missed by 3% on average. Before doubtful measurements were set aside those were 25 of 29, 10 of 15 and, for three hosts, 6%. No formation energy was checked against a measurement. In r²SCAN+rVV10, and mostly in Mo and W dichalcogenides, a cell about twice as large moved formation energies and levels by 0.02 eV on average (under 1% of the mean energy or gap), though a shallow carrier's can move by 0.2. In that functional VASP repeated 49 formation energies to 0.02 eV on average (0.7% of their mean size), and 99 levels to under 0.01 eV (0.3% of the gap). In 59 cases from across this kind, a search with three times the starts found an HSE06 state that was over 0.1 eV lower (4% of a typical gap) at 10 of 195 charges, by up to 0.85 eV, though at none in a Mo or W dichalcogenide.", "definitions": "A defect counts as named while its guests stay near their sites and no other atom leaves its own by most of a bond. Other defects of the same atoms, such as swaps, weren't searched in full. Charge transition levels are thermodynamic, between the lowest shapes and spins found at each charge, and include the weakly screened energy of charging a sheet in vacuum. Of the band gaps, only the screened hybrid's and G₀W₀'s have that energy too, so a level just beyond another method's edge (a negative depth) can be inside a free sheet's gap. The screened hybrid's depths can be a few tenths of an eV too large, as its gap is mostly wider than G₀W₀'s and lacks spin–orbit coupling. A substrate or a dielectric would narrow the gap, and make donors and acceptors shallower. A carrier spreads over the cell if its mean weight on the outer half of the atoms is over 60% of that on all. A charge that is only such a carrier isn't counted, and a method that doesn't hold a charge has no value for its levels. A defect that is positive at mid-gap acts as a donor, and one that is negative as an acceptor, while a neutral one may still be a deep trap. There two charges are given where a level lies within 0.1 eV, and a neutral defect's spread carrier counts as given up. The screening length is 2π times the in-plane polarisability. One-electron levels are Kohn–Sham eigenvalues above that method's valence band, aligned by the far atoms with no charge correction. They're among the ten bands on either side of the last filled one, less those that spread over the cell. Without spin or spin–orbit coupling each holds two electrons. HSE06's solid reservoirs have r²SCAN+rVV10's cells, which are scaled to its own minimum unless they hold layers, chains or molecules. In a limit that is rich in one of the host's elements, the monolayer sets the other's, and no further compound is considered. A method in which the monolayer is unstable against its elements has no such limits. Heights count from the bent sheet, and nearest atoms are in Å from the defect's middle, with z along the normal. Moments are Hirshfeld's. A small v is a vacancy.", "notes": ["Bi_S(+1) is counted, in r²SCAN+rVV10 and the runs that start from it, with a net spin of 2 μB (but nearer 0 with spin–orbit coupling, where it's free) and another shape. There: One Bi lies 0.88 Å outwards from a site of S, with 3 Ga at 2.88 Å.", "Bi_S(+1) ended with other moments in r²SCAN+rVV10 with spin–orbit coupling than it started with.", "At the charge -2, r²SCAN+rVV10 didn't hold a further electron at the defect."], "host_values": {"lattice_constants_Å": {"HSE06": [3.598], "r²SCAN+rVV10": [3.577], "rev-vdW-DF2": [3.61]}, "bonds_in_HSE06_Å": {"Ga–S": [2.33], "Ga–Ga": [2.46]}, "band_gap_eV": {"HSE06": 3.24, "screened hybrid": 4.29, "r²SCAN+rVV10": 2.81, "rev-vdW-DF2": 2.43, "r²SCAN+rVV10 with spin–orbit coupling": 2.8, "G₀W₀ from r²SCAN, on HSE06's structure": 4.25}, "valence_band_from_the_vacuum_eV": {"HSE06": -6.78, "screened hybrid": -7.34, "r²SCAN+rVV10": -6.49, "rev-vdW-DF2": -6.45, "r²SCAN+rVV10 with spin–orbit coupling": -6.49}, "static_screening_length_in_r²SCAN+rVV10_Å": 32.8, "carriers_trapped_by_the_perfect_sheet": {"about": "In the same cells and methods, the sheet with no defect was searched for a pair of holes or of electrons that traps itself, from joined atoms and broken bonds, and in HSE06 for a single carrier, from a few distortions. A positive depth means that they are lower trapped than in the band, and a negative one that the state is metastable. No barrier to trapping was calculated, and none of this was checked against a measurement.", "states": [{"carriers": "two electrons", "structure_in_HSE06": "Of the host's atoms, these have drawn together: Ga–Ga from 4.36 to 2.71 Å. Of the host's atoms, these have drawn apart: Ga–S from 2.33 to 3.26 Å and Ga–S from 2.33 to 3.27 Å.", "transition": "(0/-2)", "below_the_conduction_band_eV": {"HSE06": -0.64, "screened hybrid": -0.13, "r²SCAN+rVV10": -0.77}}, {"carriers": "a hole", "structure_in_HSE06": "No bond is made or broken. The largest moment is 0.12 μB, on Ga.", "transition": "(+1/0)", "above_the_valence_band_eV": {"HSE06": -0.27, "screened hybrid": 0.25}}, {"carriers": "two holes", "structure_in_HSE06": "Of the host's atoms, these have drawn apart: Ga–Ga from 2.46 to 4.32 Å.", "transition": "(+2/0)", "above_the_valence_band_eV": {"HSE06": -0.43, "screened hybrid": 0.01, "r²SCAN+rVV10": -0.83}}]}, "formation_energy_eV_per_formula_unit": {"HSE06": -1.55, "r²SCAN+rVV10": -1.46, "rev-vdW-DF2": -1.28}}, "formation_energy_when_neutral_eV": {"from solid Bi (R-3m) and α-S": {"HSE06": 3.08, "r²SCAN+rVV10": 3.11, "rev-vdW-DF2": 2.81, "r²SCAN+rVV10 in the large cell": 3.1}, "on the two limits": "They are lower bounds, since a guest's own compounds with the host's elements may form first, which can raise them by several eV.", "Ga-rich, with Bi from solid Bi (R-3m)": {"HSE06": 1.53, "r²SCAN+rVV10": 1.65, "rev-vdW-DF2": 1.54}, "S-rich, with Bi from solid Bi (R-3m)": {"HSE06": 3.08, "r²SCAN+rVV10": 3.11, "rev-vdW-DF2": 2.81}}, "charge_with_the_Fermi_level_at_mid_gap": {"HSE06": "-1", "screened hybrid": "-1", "r²SCAN+rVV10": "-1", "rev-vdW-DF2": "-1"}, "charges_stable_within_the_gap": {"HSE06": [1, 0, -1], "screened hybrid": [1, 0, -1]}, "charge_transition_levels": [{"transition": "(+2/+1)", "caution": "Some of these results are doubtful; see the notes after them.", "from_the_vacuum_eV": {"HSE06": -7.51, "screened hybrid": -7.59, "r²SCAN+rVV10": -7.56, "rev-vdW-DF2": -7.42, "r²SCAN+rVV10 with spin–orbit coupling": -7.6, "r²SCAN+rVV10 in the large cell": -7.57}, "above_the_valence_band_eV": {"HSE06": -0.74, "screened hybrid": -0.26, "r²SCAN+rVV10": -1.07, "rev-vdW-DF2": -0.97, "r²SCAN+rVV10 with spin–orbit coupling": -1.11, "r²SCAN+rVV10 in the large cell": -1.08}, "below_the_conduction_band_eV": {"HSE06": 3.98, "screened hybrid": 4.55, "r²SCAN+rVV10": 3.87, "rev-vdW-DF2": 3.4, "r²SCAN+rVV10 with spin–orbit coupling": 3.91, "r²SCAN+rVV10 in the large cell": 3.88}, "notes_on_the_results": {"caution": ["In HSE06 and the screened hybrid the perfect sheet's own level for trapped holes is deeper than this one or within 0.2 eV of it, so in this step the defect holds them little better, if at all. At the charge +1, r²SCAN+rVV10 has another shape or spin than HSE06, and rev-vdW-DF2 starts from that. At the charge +2 the carrier is lower when spread over the cell in r²SCAN+rVV10, where a higher state that holds it is counted."]}}, {"transition": "(+1/0)", "caution": "Some of these results are doubtful; see the notes after them.", "from_the_vacuum_eV": {"HSE06": -6.44, "screened hybrid": -6.64, "r²SCAN+rVV10": -6.42, "rev-vdW-DF2": -6.49, "r²SCAN+rVV10 with spin–orbit coupling": -6.34, "r²SCAN+rVV10 in the large cell": -6.45}, "above_the_valence_band_eV": {"HSE06": 0.33, "screened hybrid": 0.7, "r²SCAN+rVV10": 0.07, "rev-vdW-DF2": -0.04, "r²SCAN+rVV10 with spin–orbit coupling": 0.16, "r²SCAN+rVV10 in the large cell": 0.05}, "below_the_conduction_band_eV": {"HSE06": 2.9, "screened hybrid": 3.59, "r²SCAN+rVV10": 2.73, "rev-vdW-DF2": 2.47, "r²SCAN+rVV10 with spin–orbit coupling": 2.65, "r²SCAN+rVV10 in the large cell": 2.76}, "notes_on_the_results": {"caution": ["At the charge +1, r²SCAN+rVV10 has another shape or spin than HSE06, and rev-vdW-DF2 starts from that."]}}, {"transition": "(0/-1)", "from_the_vacuum_eV": {"HSE06": -5.49, "screened hybrid": -5.55, "r²SCAN+rVV10": -5.42, "rev-vdW-DF2": -5.54, "r²SCAN+rVV10 with spin–orbit coupling": -5.27, "r²SCAN+rVV10 in the large cell": -5.44}, "above_the_valence_band_eV": {"HSE06": 1.28, "screened hybrid": 1.78, "r²SCAN+rVV10": 1.08, "rev-vdW-DF2": 0.91, "r²SCAN+rVV10 with spin–orbit coupling": 1.22, "r²SCAN+rVV10 in the large cell": 1.05}, "below_the_conduction_band_eV": {"HSE06": 1.96, "screened hybrid": 2.51, "r²SCAN+rVV10": 1.73, "rev-vdW-DF2": 1.52, "r²SCAN+rVV10 with spin–orbit coupling": 1.59, "r²SCAN+rVV10 in the large cell": 1.75}}], "agreement_of_the_methods": "HSE06, r²SCAN+rVV10 and rev-vdW-DF2 agree on the sign of the formation energy from the elements, and span 0.30 eV, or 10% of the largest. HSE06, screened hybrid, r²SCAN+rVV10 and rev-vdW-DF2 agree on its charge at mid-gap. From the vacuum, the 4 functionals' (+2/+1) levels span 0.17 eV, or 5% of HSE06's gap. From the vacuum, the 4 functionals' (+1/0) levels span 0.22 eV, or 7% of HSE06's gap. From the vacuum, the 4 functionals' (0/-1) levels span 0.13 eV, or 4% of HSE06's gap.", "states": [{"charge": 2, "method": "HSE06", "net_spin_μB": 1, "structure": "One Bi lies 1.13 Å outwards and 0.91 Å sideways from a site of S, with 1 S at 2.70 Å and 2 Ga at 2.89 and 2.98 Å. From it, that site's other neighbours are 1 Ga at 3.93 Å.", "largest_moments_μB": ["Bi 0.57", "S 0.08", "S 0.06", "Ga 0.06"], "Bader_charges_e": ["Bi +0.49"], "one_electron_levels_in_the_gap_eV": {"HSE06": ["1.67: up, empty, 39% on Bi, 31% on Ga, 30% on S", "2.36: up, empty, 61% on Ga, 25% on S, 14% on Bi", "2.82: up, empty, 61% on Ga, 30% on S, 9% on Bi", "3.03: up, empty, 59% on Ga, 31% on S, 10% on Bi", "1.05: down, empty, 41% on Bi, 32% on Ga, 28% on S", "1.82: down, empty, 37% on Bi, 34% on Ga, 29% on S", "2.43: down, empty, 59% on Ga, 25% on S, 16% on Bi", "2.93: down, empty, 60% on Ga, 33% on S, 7% on Bi", "3.08: down, empty, 60% on Ga, 33% on S, 7% on Bi"], "r²SCAN+rVV10 with spin–orbit coupling": ["0.39: empty", "1.12: empty", "1.26: empty", "2.01: empty", "2.05: empty", "2.39: empty", "2.46: empty", "2.62 (×2): empty"]}, "charge_correction_eV": 3.24, "nearest_atoms": ["Bi -0.11 0.44 3.31", "Ga 1.91 0.63 1.12", "Ga -1.76 0.47 0.94", "Ga 0.09 -2.74 1.00", "S -1.51 2.46 2.20", "S 1.98 2.70 2.19", "S 1.85 -3.49 2.25", "S 3.65 -0.42 2.25", "S -1.67 -3.51 2.23", "S -3.47 -0.45 2.19"]}, {"charge": 1, "method": "HSE06", "net_spin_μB": 0, "structure": "One Bi lies 0.86 Å outwards and 0.41 Å sideways from a site of S, with 3 Ga at 2.74, 2.85 and 3.08 Å and 1 S at 2.75 Å. Of the host's atoms, these have drawn apart: Ga–S from 2.33 to 2.94 Å.", "Bader_charges_e": ["Bi +0.26"], "one_electron_levels_in_the_gap_eV": {"HSE06": ["0.08: filled, 49% on S, 35% on Ga, 16% on Bi", "1.85: empty, 38% on Ga, 32% on S, 30% on Bi", "2.86: empty, 63% on Ga, 34% on S", "3.03: empty, 57% on Ga, 30% on S, 13% on Bi"], "r²SCAN+rVV10 with spin–orbit coupling": ["0.12: filled", "0.15: filled", "0.61 (×2): empty", "2.65 (×2): empty"]}, "charge_correction_eV": 0.81, "nearest_atoms": ["Bi 0.00 0.00 3.11", "Ga -0.08 -2.36 1.13", "Ga 1.96 0.68 1.31", "Ga -1.86 0.36 0.98", "S -1.37 2.24 2.28", "S 1.77 -3.33 2.26", "S 2.09 2.82 2.26", "S -1.77 -3.50 2.25"], "next_states_found": [{"higher_by_eV": {"HSE06": 0.05}, "net_spin_μB": 2, "structure": "One Bi lies 0.92 Å outwards from a site of S, with 3 Ga at 2.93 Å."}]}, {"charge": 0, "method": "HSE06", "net_spin_μB": 1, "structure": "One Bi lies 0.79 Å outwards from a site of S, with 3 Ga at 2.70, 2.79 and 2.83 Å.", "largest_moments_μB": ["Bi 0.49", "Ga 0.10", "Ga 0.07", "S 0.07", "S 0.07"], "Bader_charges_e": ["Bi -0.01"], "one_electron_levels_in_the_gap_eV": {"HSE06": ["0.06: up, filled, 48% on S, 37% on Ga, 15% on Bi", "0.22 (×2): up, filled, 40% on S, 34% on Ga, 25% on Bi", "0.17: down, filled, 40% on S, 39% on Ga, 21% on Bi", "0.33: down, filled, 36% on Ga, 35% on S, 29% on Bi", "1.30: down, empty, 37% on Bi, 36% on Ga, 27% on S"], "r²SCAN+rVV10 with spin–orbit coupling": ["0.01 (×2): filled", "0.32: filled", "0.38: filled", "0.47: filled", "0.97: empty"]}, "nearest_atoms": ["Bi 0.00 0.00 3.13", "Ga 1.76 1.06 1.38", "Ga -0.16 -2.07 1.27", "Ga -1.88 0.94 1.24", "S -1.82 3.05 2.29", "S 1.72 -3.09 2.30"], "next_states_found": [{"higher_by_eV": {"HSE06": 0.12}, "net_spin_μB": 1, "structure": "One Bi lies 0.36 Å outwards from a site of S, with 3 Ga at 2.64 Å."}]}, {"charge": -1, "method": "HSE06", "net_spin_μB": 0, "structure": "One Bi lies 0.75 Å outwards from a site of S, with 3 Ga at 2.66 Å.", "Bader_charges_e": ["Bi -0.17"], "one_electron_levels_in_the_gap_eV": {"HSE06": ["0.04 (×2): filled, 63% on S, 34% on Ga", "0.51: filled, 41% on Ga, 34% on S, 25% on Bi", "0.57 (×2): filled, 38% on Ga, 31% on Bi, 31% on S"], "r²SCAN+rVV10 with spin–orbit coupling": ["0.06 (×2): filled", "0.16 (×2): filled", "0.68 (×2): filled", "0.81 (×2): filled"]}, "charge_correction_eV": 0.76, "nearest_atoms": ["Bi 0.00 0.00 3.19", "Ga 0.00 -2.04 1.48", "Ga 1.77 1.02 1.48", "Ga -1.77 1.02 1.48", "S 1.87 -3.21 2.37", "S 1.85 3.22 2.37", "S -1.85 3.22 2.37", "S 3.72 -0.01 2.38", "S -3.71 -0.01 2.37", "S -1.86 -3.21 2.37"]}], "run_times": ["r²SCAN+rVV10 single point in our DFT code (48 atoms): 14 s on 4 vCPUs (AMD EPYC).", "r²SCAN+rVV10 rough relaxations of the search, up to eight in turn, in our DFT code, 18 runs (48 atoms): 32 to 5,001 s each on 4 vCPUs (AMD EPYC 9755).", "relaxations with a learned potential, and not DFT (48 atoms): 2 s on one shared H100.", "r²SCAN+rVV10 single point in our DFT code, 6 runs (144 atoms): 38 to 249 s each on 16 vCPUs (AMD EPYC, AMD EPYC 9755).", "r²SCAN+rVV10 relaxation in our DFT code, 11 runs (144 atoms): 160 to 611 s each on 16 vCPUs (AMD EPYC 9755, Intel Xeon Platinum 8259CL).", "HSE06 single point in our DFT code (144 atoms): 14 s on one H200.", "HSE06 relaxation in our DFT code, 12 runs (144 atoms): 13 to 30 s each on one H100.", "HSE06 search for a lower electronic state in our DFT code, 5 runs (144 atoms): 32 to 41 s each on one H100.", "r²SCAN+rVV10 search for a lower electronic state in our DFT code, 5 runs (144 atoms): 292 to 554 s each on 16 vCPUs (AMD EPYC 9755).", "screened hybrid single point in our DFT code (144 atoms): 35 s on one H200.", "screened hybrid single point with a search for a lower electronic state in our DFT code, 4 runs (144 atoms): 46 to 123 s each on one H100.", "rev-vdW-DF2 single point in our DFT code (144 atoms): 43 s on 16 vCPUs (AMD EPYC).", "rev-vdW-DF2 relaxation with a search for a lower electronic state in our DFT code, 4 runs (144 atoms): 126 to 373 s each on 16 vCPUs (AMD EPYC 9755).", "r²SCAN+rVV10 spin–orbit single point in our DFT code (144 atoms): 12 s on one H200.", "r²SCAN+rVV10 spin–orbit single point with a search for a lower electronic state in our DFT code, 4 runs (144 atoms): 16 to 118 s each on one H100.", "r²SCAN+rVV10 single point in our DFT code (256 atoms): 74 s on 32 vCPUs (AMD EPYC).", "r²SCAN+rVV10 relaxation in our DFT code, 4 runs (256 atoms): 19 to 36 s each on one H100."]}